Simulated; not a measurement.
{"formula": "HfTi2Ni3PdAs4", "space_group": "Pm", "property": "plasma frequency and Fermi velocity", "method": {"name": "r²SCAN", "program": "The DFT code and BoltzTraP2 26.3.1", "known_error": "In our tests on 28 metals, its plasma frequencies missed the measured ones by 13% in the median and were mostly too high, most of all in the magnets Fe and FeSn, at 1.7 and 2.6 times the measured."}, "notes": ["BoltzTraP2 interpolated the bands from 900 irreducible k-points. The sums over the Fermi surface are at 300 K, without spin–orbit coupling. The plasma frequency is Drude's, unscreened. All electrons are taken to have one mean free path λ, which isn't calculated. Correlations that make electrons heavier are left out."], "caution": "Some of these results are doubtful; see the notes after them.", "structure": {"cell": {"a": 6.271, "b": 3.762, "c": 7.183, "beta": 90.73}, "sites": [["Hf", "1a", 0, 0, 0], ["Ti", "1b", 0.0693, 0.5, 0.6213], ["Ti", "1b", 0.5606, 0.5, 0.4879], ["Ni", "1a", 0.9033, 0, 0.3679], ["Ni", "1b", 0.1521, 0.5, 0.2574], ["Ni", "1b", 0.6842, 0.5, 0.868], ["Pd", "1a", 0.3885, 0, 0.7491], ["As", "1a", 0.2862, 0, 0.4086], ["As", "1a", 0.7841, 0, 0.6745], ["As", "1b", 0.3013, 0.5, 0.9549], ["As", "1b", 0.7622, 0.5, 0.1915]], "relaxed_in": "r²SCAN", "starting_structure": "a calculated one from the Open Quantum Materials Database"}, "values": {"plasma_frequency_eV": 0.85, "rms_fermi_velocity_1e5_m_per_s": 1.67, "resistivity_times_mean_free_path_1e-16_ohm_m2": 124, "lowest_plasma_frequency_eV": 0.6, "highest_plasma_frequency_eV": 1.06, "resistivity_times_mean_free_path_along_best_axis_1e-16_ohm_m2": 83.3, "resistivity_times_mean_free_path_along_worst_axis_1e-16_ohm_m2": 216}, "ground_state": {"method": "r²SCAN", "program": "dft", "energy_above_hull_meV_per_atom": 20, "magnetic_order": "none"}, "notes_on_the_results": {"notes": ["The plasma frequency is 1.06 eV along b, 0.83 at 6° from [10−1] and 0.60 at 14° from [101], with a root mean square of 0.85. On their own k-mesh, these sums have 0.15 states per eV and atom at the Fermi level.", "The resistivity times λ is 83.3 × 10⁻¹⁶ Ω m² along b, 132 at 3° from [10−1] and 216 at 11° from [101], with a harmonic mean of 124.", "In this method it has few carriers, whose number rests on a slight overlap of the bands, so these figures are only rough."]}, "run_times": {"this_property": ["r²SCAN single point with band energies, 5 runs (11 atoms, 280 k-points): from 21 s (bands at 124 k-points) to 42 s (bands at 900 k-points) on 16 vCPUs (AMD EPYC), summing to 2.9 min.", "BoltzTraP2, band interpolation and Boltzmann transport, 3 runs (11 atoms, 4 bands): from 4 s (124 irreducible k-points) to 6 s (900 irreducible k-points) on 4 vCPUs (AMD EPYC), summing to 14 s.", "Together these used 47 vCPU-minutes."]}}